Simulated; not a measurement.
{"material": "V3Zn2N", "space_group": "P4_132 (213)", "method": "Plane-wave PAW DFT in our DFT code, on a perfect, fully ordered crystal, which may really be disordered, or stable only at another pressure or temperature. The main method, r²SCAN, relaxed it at 0 K within its space group, and searched its primitive cell for a lower electronic or magnetic state. Its Fermi surface is in r²SCAN, PBEsol, LAK (the meta-GGA of Lebeda, Aschebrock and Kümmel) and HSE06, all from that structure and any moments, with no further search. Spin–orbit coupling is left out unless it's named. The interpolated bands were cut into sheets at a row of energies, for a thermal mean at 295 K, and Chambers's formula was summed over the electrons' semiclassical orbits on them, without magnetic breakdown. Except in any section on phonons, the scattering isn't calculated. Every state is assumed to have either the same mean free path λ or the same relaxation time, whose size then cancels from the weak-field Hall coefficient.", "definitions": "The Hall tensor R is that of E = (R B) × J, and is negative for electrons. Its mean is a third of its trace. The Hall density is 1/|eR|, from that mean, and counts the carriers only for a single round pocket. ρλ is the resistivity times an equal path, and its mean is that of the mean conductivity. The Hall mobility is the size of the mean R over the mean resistivity, so in an anisotropic metal it mixes directions. It's left out where the anisotropy is extreme, or puts it above the mobility for every choice of axes. The ballistic conductance is per area of the named plane. x lies along a, y in the plane of a and b, and z at right angles to both.", "tests": "Our tests, as shares of a Hall tensor's largest component (or of 0.5e-10 m³/C, if that is more), for assumed scattering: in the main method, finer meshes and sheets moved about 4,000 metals' tensors at 0 K by a median 0.3%, about one in 100 by over 10%, and the worst by 56%. Our own sum over the triangles stands in for the orbits where the usual sheets failed, where ρλ differs over tenfold between directions, or where the tensors at 0 and 295 K lie very far apart. In PBEsol, VASP with BoltzTraP2 repeated 131 cells of up to 8 atoms within a median 2.5% for equal paths and 5% for equal times, though a tenth were over about 20% off, and the worst 73%. The finer settings moved the mean transverse magnetoresistance at 100 T nm by a median 0.3% of itself and up to 20%, where it's over 0.001%. HSE06's k-mesh is twice as coarse as the others', and neither it nor the phonons' meshes were tested.", "lab_check": "Our Hall coefficients missed their lab check, which was fixed beforehand for equal paths. In 15 nonmagnetic compounds at room temperature, two of them silicides and none an aluminide, the main method's differed from the measured ones by a median 59%, with one sign wrong, and 5 of 14 elements' signs were wrong too. For equal times the compounds' differed by 57%, with no sign wrong. With the phonons' own scattering they differed by 39%, with no sign wrong, in the 14 that gave a value. Most of the measurements are of films or were read off figures, and three doubtful ones were left out. Other studies of three of our worst misses, which we looked for only afterwards, differ from those used by up to tenfold and lie nearer to ours, so these figures may overstate our errors up to twofold.", "doubts": ["Some of these results are doubtful; see the notes after them."], "with_the_phonons'_scattering": "Its phonons weren't calculated, so its stability is unchecked too.", "Hall_coefficient_at_295_K_for_assumed_scattering_1e-10_m3_C": {"r²SCAN": {"equal_mean_free_paths": -20.9, "equal_relaxation_times": -16.3}, "PBEsol": {"equal_mean_free_paths": -18.1, "equal_relaxation_times": -13.6}, "LAK": {"equal_mean_free_paths": -22.6, "equal_relaxation_times": -17.5}, "HSE06": {"equal_mean_free_paths": -32.9, "equal_relaxation_times": -30.6}}, "its_mean_for_equal_paths": {"sign": "All 4 methods with a value have it negative, though they share that assumption.", "range_across_methods_1e-10_m3_C": 14.8, "as_percent_of_their_mean_size": 63.0}, "from_that_mean": {"r²SCAN": {"sign": "as of electrons", "Hall_density_1e22_per_cm3": 0.299, "Hall_density_per_atom": 0.0345, "Hall_mobility_for_each_nm_of_path_cm2_V_s": 4.67}, "PBEsol": {"sign": "as of electrons", "Hall_density_1e22_per_cm3": 0.345, "Hall_density_per_atom": 0.0398, "Hall_mobility_for_each_nm_of_path_cm2_V_s": 4.36}, "LAK": {"sign": "as of electrons", "Hall_density_1e22_per_cm3": 0.277, "Hall_density_per_atom": 0.0319, "Hall_mobility_for_each_nm_of_path_cm2_V_s": 4.85}, "HSE06": {"sign": "as of electrons", "Hall_density_1e22_per_cm3": 0.19, "Hall_density_per_atom": 0.0219, "Hall_mobility_for_each_nm_of_path_cm2_V_s": 6.23}}, "by_band_in_r²SCAN_for_equal_paths": {"about": "The bands near the Fermi level, upwards in energy, but for those with next to no part. Two that a screw axis sticks together on a face of the zone count as one.", "bands": [{"percent_of_the_conductivity": 0.6, "part_of_the_mean_Hall_coefficient_1e-10_m3_C": 0.673}, {"percent_of_the_conductivity": 35.8, "part_of_the_mean_Hall_coefficient_1e-10_m3_C": 10.8}, {"percent_of_the_conductivity": 63.6, "part_of_the_mean_Hall_coefficient_1e-10_m3_C": -32.4}]}, "magnetoresistance": {"about": "The rise of the resistivity in a field, in % and to no finer than 0.001, for equal paths. It depends only on the field times the path. A mean is over fields and currents along x, y and z. These values have no lab check.", "transverse_mean": {"r²SCAN": {"100 T nm": 4.1, "1000 T nm": 110.0}, "PBEsol": {"100 T nm": 3.5, "1000 T nm": 99.0}, "LAK": {"100 T nm": 4.5, "1000 T nm": 120.0}, "HSE06": {"100 T nm": 5.0, "1000 T nm": 140.0}}, "longitudinal_mean": {"r²SCAN": {"100 T nm": 2.4, "1000 T nm": 39.0}, "PBEsol": {"100 T nm": 2.1, "1000 T nm": 34.0}, "LAK": {"100 T nm": 2.7, "1000 T nm": 43.0}, "HSE06": {"100 T nm": 3.3, "1000 T nm": 54.0}}}, "Fermi_surface": {"r²SCAN": {"rho_lambda_1e-16_ohm_m2": 44.7, "mean_speed_1e5_m_s": 1.91, "ballistic_conductance_1e15_S_m2": {"(001)": 0.171, "(110)": 0.165, "(111)": 0.167}}, "PBEsol": {"rho_lambda_1e-16_ohm_m2": 41.5, "mean_speed_1e5_m_s": 1.78, "ballistic_conductance_1e15_S_m2": {"(001)": 0.184, "(110)": 0.178, "(111)": 0.181}}, "LAK": {"rho_lambda_1e-16_ohm_m2": 46.5, "mean_speed_1e5_m_s": 1.95, "ballistic_conductance_1e15_S_m2": {"(001)": 0.164, "(110)": 0.159, "(111)": 0.16}}, "HSE06": {"rho_lambda_1e-16_ohm_m2": 52.8, "mean_speed_1e5_m_s": 2.42, "ballistic_conductance_1e15_S_m2": {"(001)": 0.144, "(110)": 0.14, "(111)": 0.141}}}, "at_0_K": {"Hall_coefficient_1e-10_m3_C": {"r²SCAN": {"equal_mean_free_paths": -44.1, "equal_relaxation_times": -43.9}, "PBEsol": {"equal_mean_free_paths": -41.0, "equal_relaxation_times": -36.0}, "LAK": {"equal_mean_free_paths": -46.0, "equal_relaxation_times": -52.3}, "HSE06": {"equal_mean_free_paths": -55.8, "equal_relaxation_times": -65.9}}, "largest_change_of_a_component_with_finer_meshes_and_sheets_in_r²SCAN": {"equal_mean_free_paths": {"1e-10_m3_C": 0.15, "percent_of_the_largest_component": 0.3}, "equal_relaxation_times": {"1e-10_m3_C": 0.12, "percent_of_the_largest_component": 0.3}}}, "copper_calculated_likewise": {"Hall_coefficient_at_295_K_1e-10_m3_C": {"with_the_phonons'_scattering": {"r²SCAN": -0.399, "PBEsol": -0.389, "RPBE": -0.477}, "equal_mean_free_paths": {"r²SCAN": -0.357, "PBEsol": -0.358, "LAK": -0.35, "HSE06": -0.375}, "equal_relaxation_times": {"r²SCAN": -0.452, "PBEsol": -0.453, "LAK": -0.444, "HSE06": -0.472}}, "transverse_magnetoresistance_at_100_T_nm_percent": {"r²SCAN": 0.027, "PBEsol": 0.027, "LAK": 0.027, "HSE06": 0.028}}, "structure_in_r²SCAN": {"conventional_cell": {"lengths_A": [6.5198, 6.5198, 6.5198], "angles_deg": [90.0, 90.0, 90.0]}, "primitive_vectors_A": [[6.5198, 0.0, 0.0], [0.0, 6.5198, 0.0], [0.0, 0.0, 6.5198]], "fractional_sites": [["V", 0.125, 0.2121, 0.4621], ["V", 0.375, 0.7879, 0.9621], ["V", 0.875, 0.7121, 0.0379], ["V", 0.625, 0.2879, 0.5379], ["V", 0.4621, 0.125, 0.2121], ["V", 0.9621, 0.375, 0.7879], ["V", 0.0379, 0.875, 0.7121], ["V", 0.5379, 0.625, 0.2879], ["V", 0.2121, 0.4621, 0.125], ["V", 0.7879, 0.9621, 0.375], ["V", 0.7121, 0.0379, 0.875], ["V", 0.2879, 0.5379, 0.625], ["Zn", 0.0731, 0.0731, 0.0731], ["Zn", 0.4269, 0.9269, 0.5731], ["Zn", 0.9269, 0.5731, 0.4269], ["Zn", 0.5731, 0.4269, 0.9269], ["Zn", 0.8231, 0.3231, 0.1769], ["Zn", 0.6769, 0.6769, 0.6769], ["Zn", 0.3231, 0.1769, 0.8231], ["Zn", 0.1769, 0.8231, 0.3231], ["N", 0.375, 0.375, 0.375], ["N", 0.125, 0.625, 0.875], ["N", 0.625, 0.875, 0.125], ["N", 0.875, 0.125, 0.625]]}, "notes_on_the_results": {"doubts": ["In HSE06 the program found a gap on its coarse mesh, and warned that it may be false.", "In HSE06 the program warned of a possible lower state, with a gap or unpaired spins, though true metals can get that warning too. None was searched for."]}, "run_times": ["r²SCAN relaxation of the crystal, with a search for lower electronic states, in our DFT code (24 atoms): 224 s on 32 vCPUs (AMD EPYC 9755).", "r²SCAN Fermi sheets at 295 K, with their orbits in a magnetic field, in our DFT code (24 atoms): 192 s on 16 vCPUs (AMD EPYC).", "r²SCAN Fermi sheets at 0 K, with their orbits in a magnetic field, in our DFT code, 2 runs (24 atoms): 52 to 235 s each on 16 vCPUs (Intel Xeon).", "PBEsol Fermi sheets at 295 K, with their orbits in a magnetic field, in our DFT code (24 atoms): 227 s on 16 vCPUs (Intel Xeon).", "PBEsol Fermi sheets at 0 K, with their orbits in a magnetic field, in our DFT code (24 atoms): 24 s on 16 vCPUs (AMD EPYC).", "LAK Fermi sheets at 295 K, with their orbits in a magnetic field, in our DFT code (24 atoms): 144 s on 16 vCPUs (AMD EPYC).", "LAK Fermi sheets at 0 K, with their orbits in a magnetic field, in our DFT code (24 atoms): 57 s on 16 vCPUs (Intel Xeon).", "HSE06 Fermi sheets at 295 K, with their orbits in a magnetic field, in our DFT code (24 atoms): 566 s on 16 vCPUs (Intel Xeon).", "HSE06 Fermi sheets at 0 K, with their orbits in a magnetic field, in our DFT code (24 atoms): 225 s on 16 vCPUs (AMD EPYC)."]}